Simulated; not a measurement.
{"formula": "RhGe4", "space_group": "P3_121", "property": "orbital make-up of the electronic states", "method": {"name": "r²SCAN, with Löwdin's projections of the states", "program": "our DFT code", "known_error": "In our tests on 61 crystals, our DFT code and VASP agreed within 0.05 eV on a centre and 1 point on a share nine times in ten, but another choice of orbitals often changes a share by 10 to 60% of itself, and typically moves a centre by 0.1 eV, or by 0.3 for an early metal's d and 0.7 for a metal's p."}, "notes": ["Our DFT code projects the states on free atoms' orbitals, made orthogonal by Löwdin's method, and our own script averages over energy, so counts and shares are approximate.", "A shell's centre is the mean energy of the middle 80% of its filled states, over all its element's atoms, and its marks are the means around their 10% and 90% points. Its count includes its share of the bonds, so a formally empty shell has one too.", "Energies are from the Fermi level, and states are counted down to −12 eV, or −17 for Ge 4s and Ge 4p. A shell may have gaps between its marks, so its centre is a mean and needn't be a level. Weight in a distant band can pull a mark far out, and the centre too.", "Densities of states are of both spins, and are converged to about 5%, except beside narrow peaks and in dips. Those at the Fermi level are averaged over about 0.1 eV, so beside a steep edge they take in its tail.", "The rest of the states lies in shells that aren't named, such as most elements' outer s, or in no orbital, as between the atoms. Most metals' empty p shells aren't projected on, so their neighbours' counts and shares take in part of that weight."], "structure": {"cell": {"a": 6.214, "c": 7.831}, "sites": [["Rh", "3a", 0.3176, 0, "1/3"], ["Ge", "3b", 0.0708, 0, "5/6"], ["Ge", "3b", 0.613, 0, "5/6"], ["Ge", "6c", 0.2223, 0.483, 0.9478]], "relaxed_in": "r²SCAN", "starting_structure": "a calculated one from the Materials Project"}, "values": {"filled_shells": {"Rh 4d": {"electrons_per_atom": 8.3, "centre_eV": -3.35, "lower_mark_eV": -5.8, "upper_mark_eV": -1.7}, "Ge 4s": {"electrons_per_atom": 1.5, "centre_eV": -8.27, "lower_mark_eV": -11.8, "upper_mark_eV": -2.7}, "Ge 4p": {"electrons_per_atom": 2.5, "centre_eV": -3.87, "lower_mark_eV": -9.6, "upper_mark_eV": -0.8}}, "states_at_the_fermi_level_per_eV_per_atom": 0.29, "mean_states_per_eV_per_atom_in_ranges_from_the_fermi_level": {"−1.5 to 0 eV": 0.4, "−0.3 to 0 eV": 0.25, "0 to 0.3 eV": 0.21, "0 to 1.5 eV": 0.29}, "shares_at_the_fermi_level_percent": {"Ge 4p": 65, "Ge 4s": 16, "Rh 4d": 15, "the rest": 4}, "states_at_the_fermi_level_per_eV_per_atom_of_its_element": {"Rh 4d": 0.21, "Ge 4s": 0.058, "Ge 4p": 0.23}}, "ground_state": {"method": "r²SCAN", "program": "our DFT code", "energy_above_hull_meV_per_atom": 96, "magnetic_order": "none"}, "notes_on_the_results": {"notes": ["Within 1.5 eV of the Fermi level the density of states, per eV and atom and averaged over about 0.1 eV, is highest (0.58) at the lower end of that range. Within 1.5 eV of the Fermi level it is lowest (0.059) at +0.40 eV."]}, "run_times": {"this_property": ["Our DFT code, r²SCAN single point with density of states (15 atoms, 245 k-points, 1,296-point k-mesh for the density of states): 53 s on 16 vCPUs (AMD EPYC)."]}}